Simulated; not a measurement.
{"formula": "Pd4Cu5Si", "space_group": "P-1", "property": "Bader charges", "method": {"name": "r²SCAN, with Bader's analysis of the density", "program": "our DFT code", "known_error": "In our tests on over 100 crystals, our DFT code's and VASP's mean charges of an element differed by 0.01 e in the median, and by about 0.3 e at most, in perchlorates, where our DFT code's match a calculation with all the electrons."}, "notes": ["Sites are numbered by element in the order of the structure's list, and are given only where an element's atoms differ by 0.05 e or more.", "A Bader charge is not an oxidation state: in a salt it's usually smaller, and in an alloy it also counts how the atoms share the space.", "Our own script averages the atoms' charges, and gives any maximum of the density on a bond between two like atoms of a non-metal or metalloid to those atoms.", "Electrons between the atoms, as in an electride, count as an atom's unless the density has a maximum there."], "structure": {"cell": {"a": 4.382, "b": 5.248, "c": 6.042, "alpha": 75.79, "beta": 74.54, "gamma": 80.68}, "sites": [["Pd", "2i", 0.1782, 0.7809, 0.6224], ["Pd", "2i", 0.3665, 0.5968, 0.1968], ["Cu", "1a", 0, 0, 0], ["Cu", "2i", 0.2237, 0.2786, 0.6052], ["Cu", "2i", 0.4085, 0.0825, 0.2001], ["Si", "1c", 0, 0.5, 0]], "relaxed_in": "r²SCAN", "starting_structure": "a calculated one from the Alexandria database"}, "values": {"mean_charges_e": {"Pd": -0.41, "Cu": 0.17, "Si": 0.78}, "charges_of_unlike_sites_e": {"Cu1": 0.12, "Cu2": 0.19, "Cu3": 0.18}, "mean_basin_volumes_Å3": {"Pd": 15.6, "Cu": 11.1, "Si": 11.0}}, "ground_state": {"method": "r²SCAN", "program": "our DFT code", "energy_above_hull_meV_per_atom": 32, "magnetic_order": "none"}, "run_times": {"this_property": ["Our DFT code, r²SCAN single point with Bader charges (10 atoms, 672 k-points): 33 s on 16 vCPUs (AMD EPYC)."]}}